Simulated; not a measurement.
{"formula": "Sm3Ga5O12", "space_group": "Ia-3d", "property": "band gap under pressure", "method": {"name": "r²SCAN, from cells of slightly less and more volume with the shape and atoms relaxed, at 0 K", "program": "our DFT code", "known_error": "In our tests of r²SCAN on nine mostly stiff crystals without moments, the gap's dE/d ln V was on average 1.0 eV from the measured one and its dE/dP 7 meV per GPa, though a soft crystal's error per GPa can be many times that; none of those tests used our PAW files with 4f in the core."}, "notes": ["With 4f held in the core, the band edges are those of the other electrons, and the real crystal may have a 4f level between them.", "The remaining notes are on the crystal's structure and ground state.", "Sm is calculated as trivalent, with its 4f electrons held in the core, so their moment and levels are left out. Its PAW file is pslibrary's, regenerated with an added f projector that was set by agreement with VASP.", "Sm's empty 4f level may really lie below the conduction band, and narrow the gap.", "The gap in r²SCAN is usually too narrow, unless a real 4f level lies inside it."], "structure": {"cell": {"a": 12.428}, "sites": [["Sm", "24c", 0.125, 0, 0.25], ["Ga", "16a", 0, 0, 0], ["Ga", "24d", 0.375, 0, 0.25], ["O", "96h", 0.0293, 0.0533, 0.6489]], "relaxed_in": "r²SCAN", "starting_structure": "a calculated one from the Materials Project"}, "values": {"gap_slope_with_pressure_meV_per_GPa": 35.7, "gap_slope_with_log_volume_eV": -6.23, "least_direct_gap_slope_with_log_volume_eV": -6.23, "hydrostatic_bulk_modulus_GPa": 174}, "measured": ["Measured: bulk modulus 169.27 GPa (garnet, cubic, 293 K, adiabatic, from single-crystal elastic constants, ultrasonic pulse)."], "ground_state": {"method": "r²SCAN", "program": "our DFT code", "energy_above_hull_meV_per_atom": 0, "band_gap_eV": 4.02, "magnetic_order_without_4f_moments": "none"}, "notes_on_the_results": {"notes": ["With 2% less and more volume (steps of 0.02 in ln V), and the shape and atoms relaxed, the pressure changes by +3.65 and −3.32 GPa, which is a bulk modulus of 174 GPa.", "The r²SCAN gap changes by +124 meV when squeezed and by −125 meV when stretched, so dE/d ln V is −6.23 eV and dE/dP is 35.7 meV per GPa.", "The gap stays direct, so the least direct gap has nearly the same slope."]}, "run_times": {"this_property": ["Our DFT code, r²SCAN relaxation in a fixed cell, 3 runs (80 atoms, 4×4×4 k-mesh): from 59 s (2 steps) to 2.2 min (4 steps) on 16 vCPUs (Intel Xeon), summing to 4.6 min.", "Our DFT code, r²SCAN single point with band energies, 3 runs (80 atoms, 3×3×3 k-mesh, bands at 16 k-points): 30 to 42 s each on 16 vCPUs (Intel Xeon), summing to 1.8 min.", "Together these used 1.7 vCPU-hours."]}}